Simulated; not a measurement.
{"formula": "TiZnSb", "space_group": "P4/nmm", "property": "magnetic moments under pressure", "method": {"name": "r²SCAN, from cells of slightly less and more volume with the shape and atoms relaxed, at 0 K", "program": "dft", "known_error": "In our tests of r²SCAN on three strongly magnetic metals, the net moment's fall with pressure was within 12% of the measured one in two of them, but three times too small in YFe₂, and in 29 crystals whose d ln m/d ln V was 1 or more, another meta-GGA found no magnetic order in half, and typically differed by a factor of two in the rest."}, "notes": ["The values leave out spin–orbit coupling."], "caution": "The crystal's structure or ground state is in some doubt; see the notes after the results.", "structure": {"origin_choice": 2, "cell": {"a": 4.165, "c": 6.6}, "sites": [["Ti", "2a", 0.75, 0.25, 0], ["Zn", "2c", 0.25, 0.25, 0.2889], ["Sb", "2c", 0.25, 0.25, 0.7012]], "relaxed_in": "r²SCAN", "starting_structure": "a guess, made by putting other elements into another crystal's structure, and relaxing or resizing it with learned potentials"}, "values": {"log_moment_slope_with_log_volume": 4.05, "hydrostatic_bulk_modulus_GPa": 86.8}, "ground_state": {"method": "r²SCAN", "program": "dft", "energy_above_hull_meV_per_atom": 0, "magnetic_order": "ferromagnetic", "kind_of_order_is_decided_in_this_method": false}, "notes_on_the_results": {"notes": ["With 2% less and more volume (steps of 0.02 in ln V), and the shape and atoms relaxed, in the same magnetic order, the pressure changes by +1.82 and −1.65 GPa, which is a bulk modulus of 86.8 GPa. Each 1% of volume changes a by 0.40% and c by 0.19%.", "The integral of the spin density's size, which is 0.13 μB per atom, changes by −6.94% when squeezed and by +9.28% when stretched, so d ln m/d ln V is 4.05. The net moment changes by −0.021 and +0.029 μB per formula unit.", "The remaining notes are on the crystal's structure and ground state.", "The magnetic order is undecided, since the lowest states are too close to rank with confidence. DFT often gives a metal weak moments that the real one lacks, so this one's may not be real."]}, "run_times": {"this_property": ["r²SCAN relaxation in a fixed cell, 5 runs (6 atoms, 720 k-points, spin-polarised): from 7 s (1 step) to 16 s (3 steps) on 16 vCPUs (AMD EPYC), summing to 59 s."]}}